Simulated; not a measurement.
{"material": "amorphous HfSiO₄", "defect": "Mo in place of Si", "method": "These results are calculated by density functional theory, in the hybrid HSE06 unless a key names another functional. The film is modelled by 6 periodic cells, with no surface, which were chosen from 8 for a low energy, a wide gap and few dangling bonds. First the learned potential PET-MAD-S 1.6 quenched them from the melt at about 70 K/ps, with springs to keep hot anions from pairing. r²SCAN then aged each by keeping whichever of over 100 local disturbances lowered it, and r²SCAN+rVV10 relaxed it to zero stress. Plain r²SCAN then relaxed its atoms once more. Each site is a random Si atom of a cell. The film only relaxes about the defect, and isn't melted or annealed with it, so an impurity that was there during growth may be bonded otherwise. Our plane-wave PAW DFT code relaxed each charge at fixed volume and spin, first in r²SCAN (500 eV) from distorted starts and from the neighbouring charges' structures, and then in HSE06 (450 eV) from the best of those, at Γ. Spin–orbit coupling and zero-point motion are left out. Charged cells have Kumagai and Oba's correction, and vertical levels that of Gake et al., both in our own code, with the film's dielectric constants from perturbation theory in r²SCAN, at Γ in one to three of its cells.", "known_error": "In our tests, mostly on vacancies, H and main-group guests in oxides and nitrides, a site's thermodynamic level in HSE06 moved by 0.05 eV in VASP at the same structures (root mean square), by 0.2 in a cell four times as large, and by 0.2 with 60% more starts, which moved a mean of six sites by 0.1. Most hardly moved, and a few by 1 eV or more. Those starts moved HSE06's vertical levels by 0.4 eV, and formation energies in both HSE06 and r²SCAN by 0.2, apart from two sites in Si₃N₄. Where we compared them, HSE06's gaps of such cells lay from about 1.5 eV under measured ones (SiO₂ and AlN) to about 1 over (Nb₂O₅), so whether a level near an edge is in a real film's gap isn't settled.", "check_against_measurements": "In HSE06, eleven vertical levels in amorphous oxides were 0.9 eV from measured absorption, photoemission and detrapping energies (root mean square), which misses our bar of 0.6, though an absorption also has the attraction that these leave out. The error in a change was 1.2 eV, against 2.1 for predicting none. HSE06's thermodynamic levels in two silicate glasses failed against redox potentials in melts: under 80% of pairs were in order, and changes were worse than predicting none. A melt compensates each charge and these cells don't, and the errors follow the defect's charge, by about 1 eV for each unit.", "definitions": "A level is the Fermi level at which two relaxed charges are equal in energy, whatever barrier lies between them. A vertical level keeps the atoms of its first charge, and has no attraction between electron and hole. Each method's edges are its own highest filled and lowest empty levels of the same cell with nothing added. They can be tail states, and they and the film's own traps can lie on the miscoordinated atoms that a fast quench leaves. U is the level at which a charge gains an electron less that at which it loses one. It is given only at sites where every carrier is on or beside the defect, and the spin on the Mo changes in both steps with no bond between anions made or broken, so its mean needn't be the difference of the mean levels. A carrier counts as spread if under about half of it lies in a sphere of 15 atoms' volume. So small a cell can't hold a shallow, hydrogen-like state. A state with no unpaired electron is spin-restricted. Each method has its own state of each charge, which is the lowest that it found, except that one with a spread carrier has to be 0.7 eV lower to count, and one with a carrier trapped elsewhere 0.5 eV. Charges that weren't tried can be lower, as the film itself can trap further carriers. A bond is any contact within 0.45 Å of the covalent radii's sum that no third atom bridges at over 80°. Formation energies have the Fermi level at the method's own valence edge, and exchange atoms with bcc Mo and Si. They leave out what the glass itself gained, where undoing the defect shows a gain. If the Mo held all the change, its formal valence would be the charge plus 4. An atom's spin or share is that in its Voronoi cell.", "charges_tried": ["+2", "+1", "0", "−1"], "site": "1 of 6", "place_angstrom": [4.61, 0.39, 5.17], "bonds_of_the_Si_that_was_there_in_r2scan": "O at 1.61, O at 1.61, O at 1.62, O at 1.70 Å", "the_host_cells_atoms_by_number_of_bonds_in_r2scan": {"Hf": {"5": 2, "6": 12, "7": 2, "8": 2}, "O": {"2": 36, "3": 31, "4": 5}, "Si": {"4": 17, "5": 1}}, "structure_before_relaxing_made_from_the_r2scan_host": {"lattice_angstrom": [[11.572, 0.355, 0.356], [0.357, 11.033, -0.283], [0.352, -0.285, 11.253]], "positions_angstrom": {"Hf1": [3.25, 3.2, 6.67], "Hf2": [8.77, 5.44, 6.01], "Hf3": [0.59, 6.2, 6.61], "Hf4": [2.67, 8.62, 6.15], "Hf5": [2.84, 6.57, 9.41], "Hf6": [0.67, 9.71, -0.12], "Hf7": [3.5, 2.41, 3.36], "Hf8": [0.32, 1.63, 1.77], "Hf9": [6.57, 3.13, 6.55], "Hf10": [3.47, 0.75, 0.31], "Hf11": [0.49, 3.52, 4.79], "Hf12": [5.27, 6.72, 6.67], "Hf13": [10.59, 7.65, 10.1], "Hf14": [1.68, 0.74, 9.2], "Hf15": [11.48, 4.37, 10.07], "Hf16": [1.31, 0.48, 5.88], "Hf17": [6.05, 4.79, 9.26], "Hf18": [9.54, 1.51, 6.75], "O19": [0.95, 11.45, 3.17], "O20": [2.25, 2.2, 5.0], "O21": [1.36, 9.3, 1.7], "O22": [9.23, 7.22, 6.86], "O23": [10.44, 0.63, 1.52], "O24": [2.72, 4.37, 1.02], "O25": [3.57, 7.61, -0.39], "O26": [12.03, 2.6, 9.55], "O27": [6.79, 7.86, 6.3], "O28": [2.51, 6.87, 7.48], "O29": [1.27, 7.74, 10.05], "O30": [8.77, 8.81, 4.76], "O31": [7.35, 1.3, 6.93], "O32": [4.82, 6.25, 8.56], "O33": [0.79, 5.78, 1.98], "O34": [4.19, 7.6, 5.08], "O35": [7.98, 6.93, 1.69], "O36": [8.7, 7.55, 10.51], "O37": [-0.24, 2.93, 3.08], "O38": [8.14, 6.01, 4.29], "O39": [10.87, 5.4, 5.78], "O40": [4.35, 8.7, 7.47], "O41": [11.38, 2.32, 6.17], "O42": [5.96, 10.83, 7.88], "O43": [2.33, 1.64, 7.45], "O44": [4.88, 3.63, 7.69], "O45": [1.59, -0.82, 7.57], "O46": [10.54, 9.04, 8.75], "O47": [7.94, 2.31, 10.97], "O48": [0.63, 8.27, 6.69], "O49": [7.37, 4.51, 2.29], "O50": [1.61, 0.21, 11.35], "O51": [9.88, 5.38, 2.55], "O52": [4.13, 5.16, 5.46], "O53": [1.75, 9.58, 4.54], "O54": [8.53, -0.8, 2.84], "O55": [9.13, 0.39, 5.13], "O56": [3.86, 10.68, 9.33], "O57": [8.26, 9.83, 7.06], "O58": [7.31, 3.33, 8.68], "O59": [2.26, 4.65, 9.83], "O60": [8.8, 3.46, 6.42], "O61": [4.78, 4.02, 10.45], "O62": [3.35, 6.24, 2.9], "O63": [3.01, 2.12, 10.37], "O64": [1.59, 4.37, 6.51], "O65": [11.44, 6.11, 8.83], "O66": [4.05, 9.95, 0.64], "O67": [9.31, 1.62, 8.73], "O68": [11.15, 5.99, 11.46], "O69": [11.04, 9.53, 3.81], "O70": [12.18, 10.65, 9.55], "O71": [4.76, 1.98, 5.74], "O72": [7.08, 1.96, 2.25], "O73": [11.33, 11.1, 6.94], "O74": [7.05, 5.64, 10.69], "O75": [2.15, 4.15, 3.54], "O76": [9.59, 4.01, 9.84], "O77": [5.38, 1.24, 0.36], "O78": [3.33, -0.32, 5.83], "O79": [6.33, 10.63, 5.29], "O80": [10.3, 9.41, 0.4], "O81": [6.86, 3.3, 4.59], "O82": [6.02, 8.14, 0.68], "O83": [4.99, 3.48, 2.77], "O84": [5.7, 8.91, 9.7], "O85": [4.37, 0.65, 3.6], "O86": [2.46, 1.77, 1.84], "O87": [7.9, 0.17, 0.53], "O88": [1.85, 6.72, 5.0], "O89": [11.48, 3.96, 0.87], "O90": [6.81, 5.27, 6.91], "Si91": [6.59, 3.31, 3.01], "Si92": [7.07, 10.86, 6.71], "Si93": [3.26, 3.67, 10.72], "Si94": [2.26, 5.2, 2.3], "Si95": [9.12, -0.37, 1.41], "Si96": [0.91, 9.81, 3.16], "Si97": [11.12, 5.43, 1.56], "Si98": [4.96, 9.76, 8.54], "Si99": [8.31, 8.41, 6.26], "Si100": [9.52, 10.05, 4.04], "Si101": [4.74, 8.7, -0.11], "Si102": [7.26, 7.19, 0.26], "Si103": [11.75, 9.94, 8.05], "Si104": [6.94, 1.49, 0.7], "Si105": [8.58, 2.77, 9.56], "Si106": [3.35, 6.29, 4.53], "Si107": [8.31, 5.74, 2.7], "Mo108": [4.61, 0.39, 5.17]}}, "gap_in_hse06_ev": 5.88, "gap_in_r2scan_ev": 4.72, "levels": [{"charges": "+2/+1", "above_valence_edge_in_hse06_ev": 2.57, "below_conduction_edge_in_hse06_ev": 3.31, "above_valence_edge_in_r2scan_ev": 1.95}, {"charges": "+1/0", "above_valence_edge_in_hse06_ev": 3.09, "below_conduction_edge_in_hse06_ev": 2.79, "above_valence_edge_in_r2scan_ev": 2.42}, {"charges": "0/−1", "above_valence_edge_in_hse06_ev": 3.77, "below_conduction_edge_in_hse06_ev": 2.11, "above_valence_edge_in_r2scan_ev": 3.0}], "vertical_levels": [{"from_charge": "+2", "to_charge": "+1", "above_valence_edge_in_hse06_ev": 3.91, "below_conduction_edge_in_hse06_ev": 1.97}, {"from_charge": "+1", "to_charge": "+2", "above_valence_edge_in_hse06_ev": 1.08, "below_conduction_edge_in_hse06_ev": 4.8}, {"from_charge": "+1", "to_charge": "0", "above_valence_edge_in_hse06_ev": 4.7, "below_conduction_edge_in_hse06_ev": 1.18}, {"from_charge": "0", "to_charge": "+1", "above_valence_edge_in_hse06_ev": 1.62, "below_conduction_edge_in_hse06_ev": 4.26}, {"from_charge": "0", "to_charge": "−1", "above_valence_edge_in_hse06_ev": 5.78, "below_conduction_edge_in_hse06_ev": 0.1}, {"from_charge": "−1", "to_charge": "0", "above_valence_edge_in_hse06_ev": 1.96, "below_conduction_edge_in_hse06_ev": 3.92}], "u_by_charge_in_hse06_ev": {"+1": 0.52, "0": 0.68}, "states_in_hse06": [{"charge": "+2", "unpaired_electrons": 0, "lowest_of_the_charges_tried_at_fermi_levels": "below 2.57 eV", "formation_energy_in_r2scan_ev": 0.03, "correction_included_in_hse06_ev": 0.98, "bonds_of_the_added_Mo": "O at 1.70, O at 1.73, O at 1.75, O at 1.82 Å", "unpaired_electrons_tried_in_either_method": [0], "starts": {"HSE06": 1, "r²SCAN": 9}, "largest_force_ev_per_angstrom": 0.045, "relaxed_positions_of_atoms_that_moved_over_0.15_angstrom": {"Hf1": [3.14, 3.32, 6.57], "Hf3": [0.44, 6.2, 6.66], "Hf4": [2.59, 8.5, 6.23], "Hf7": [3.39, 3.01, 3.17], "Hf12": [5.49, 6.96, 6.84], "O20": [2.29, 2.3, 4.84], "O22": [9.49, 7.27, 6.87], "O25": [3.48, 7.76, -0.4], "O27": [7.04, 8.03, 6.5], "O30": [8.92, 8.82, 4.8], "O33": [0.75, 6.07, 1.57], "O34": [4.22, 7.17, 5.27], "O37": [-0.45, 2.74, 3.14], "O42": [6.06, 10.76, 7.74], "O43": [2.33, 1.65, 7.3], "O44": [4.84, 3.87, 7.49], "O45": [1.88, -0.75, 7.36], "O46": [10.38, 9.08, 8.81], "O49": [7.64, 4.4, 2.38], "O51": [9.97, 5.58, 2.67], "O52": [3.7, 4.59, 4.89], "O56": [3.95, 10.79, 9.27], "O57": [8.54, 9.97, 7.06], "O59": [2.11, 4.67, 9.93], "O61": [4.63, 4.15, 10.35], "O62": [3.18, 6.33, 2.89], "O68": [10.86, 5.92, 11.38], "O70": [12.34, 10.53, 9.42], "O71": [4.83, 1.93, 5.94], "O75": [1.71, 4.32, 3.29], "O78": [3.46, -0.34, 5.4], "O79": [6.64, 10.54, 5.15], "O81": [6.68, 3.24, 4.59], "O83": [5.1, 3.63, 2.55], "O85": [4.55, 1.1, 3.33], "O90": [6.89, 5.38, 6.99], "Si92": [7.26, 10.86, 6.7], "Si94": [2.08, 5.42, 2.14], "Si99": [8.58, 8.5, 6.33], "Si103": [11.56, 9.9, 8.09], "Si106": [3.21, 6.11, 4.51], "Mo108": [4.85, 0.5, 4.93]}}, {"charge": "+1", "unpaired_electrons": 1, "carriers": "on or beside the defect", "lowest_of_the_charges_tried_at_fermi_levels": "above 2.57 eV and below 3.09 eV", "formation_energy_in_r2scan_ev": 1.98, "correction_included_in_hse06_ev": 0.36, "bonds_of_the_added_Mo": "O at 1.76, O at 1.79, O at 1.86, O at 1.86 Å", "atoms_with_most_spin": [{"atom": "Mo108", "spin": 0.74}], "unpaired_electrons_tried_in_either_method": [1], "starts": {"HSE06": 1, "r²SCAN": 12}, "largest_force_ev_per_angstrom": 0.026, "relaxed_positions_of_atoms_that_moved_over_0.15_angstrom": {"Hf4": [2.64, 8.47, 6.14], "Hf7": [3.46, 2.86, 3.31], "Hf12": [5.5, 6.96, 6.87], "O22": [9.44, 7.23, 6.9], "O27": [7.03, 8.05, 6.55], "O30": [8.92, 8.82, 4.85], "O33": [0.8, 6.04, 1.7], "O34": [4.28, 7.12, 5.27], "O37": [-0.45, 2.78, 3.16], "O43": [2.33, 1.52, 7.35], "O44": [4.85, 3.76, 7.56], "O49": [7.59, 4.46, 2.31], "O51": [9.97, 5.57, 2.65], "O52": [3.76, 4.51, 4.95], "O57": [8.53, 9.97, 7.13], "O68": [10.98, 5.99, 11.4], "O75": [1.8, 4.23, 3.32], "O78": [3.36, -0.48, 5.67], "O79": [6.58, 10.48, 5.28], "O83": [5.1, 3.58, 2.6], "O85": [4.4, 0.94, 3.28], "Si92": [7.22, 10.85, 6.76], "Si94": [2.15, 5.35, 2.17], "Si99": [8.58, 8.51, 6.39], "Si106": [3.29, 6.02, 4.53], "Mo108": [4.74, 0.35, 4.9]}}, {"charge": "0", "unpaired_electrons": 2, "carriers": "on or beside the defect", "lowest_of_the_charges_tried_at_fermi_levels": "above 3.09 eV and below 3.77 eV", "formation_energy_in_r2scan_ev": 4.4, "bonds_of_the_added_Mo": "O at 1.82, O at 1.84, O at 1.89, O at 2.08 Å", "atoms_with_most_spin": [{"atom": "Mo108", "spin": 1.58}, {"atom": "O78", "spin": 0.14, "from_the_added_atom_angstrom": 1.9, "bonds": "Mo at 1.89, Hf at 2.20, Hf at 2.21 Å"}], "unpaired_electrons_tried_in_either_method": [0, 2], "starts": {"HSE06": 1, "r²SCAN": 14}, "largest_force_ev_per_angstrom": 0.03, "relaxed_positions_of_atoms_that_moved_over_0.15_angstrom": {"Hf1": [3.23, 3.06, 6.75], "Hf7": [3.64, 2.31, 3.6], "Hf9": [6.5, 3.22, 6.42], "O20": [2.14, 2.1, 5.06], "O27": [6.72, 7.96, 6.2], "O31": [7.24, 1.36, 6.81], "O33": [0.74, 5.63, 2.13], "O34": [4.09, 8.16, 4.66], "O42": [5.87, 10.85, 7.75], "O43": [2.36, 1.48, 7.48], "O49": [7.23, 4.62, 2.23], "O51": [9.79, 5.25, 2.45], "O52": [4.38, 5.74, 5.28], "O53": [1.57, 9.59, 4.61], "O62": [3.27, 6.32, 2.78], "O71": [4.65, 2.57, 5.44], "O75": [2.3, 4.09, 3.62], "O78": [3.2, -0.51, 5.87], "O79": [6.46, 10.51, 5.15], "O81": [6.97, 3.36, 4.5], "O83": [5.01, 3.33, 2.7], "O85": [4.24, 0.38, 3.42], "O88": [1.97, 6.86, 5.03], "Si106": [3.43, 6.66, 4.34], "Mo108": [4.52, -0.97, 4.6]}}, {"charge": "−1", "unpaired_electrons": 3, "carriers": "on or beside the defect", "lowest_of_the_charges_tried_at_fermi_levels": "above 3.77 eV", "formation_energy_in_r2scan_ev": 7.4, "correction_included_in_hse06_ev": -0.05, "bonds_of_the_added_Mo": "O at 1.86, O at 1.89, O at 1.94 Å", "atoms_with_most_spin": [{"atom": "Mo108", "spin": 2.46}, {"atom": "O78", "spin": 0.11, "from_the_added_atom_angstrom": 1.9, "bonds": "Mo at 1.86, Hf at 2.19, Hf at 2.28 Å"}, {"atom": "O85", "spin": 0.11, "from_the_added_atom_angstrom": 1.9, "bonds": "Mo at 1.94, Hf at 2.04, Hf at 2.29 Å"}, {"atom": "O79", "spin": 0.11, "from_the_added_atom_angstrom": 1.9, "bonds": "Si at 1.61, Mo at 1.89 Å"}], "other_minima": [{"uncorrected_energy_over_this_in_hse06_ev": 0.53, "unpaired_electrons": 1}], "unpaired_electrons_tried_in_either_method": [1, 3], "starts": {"HSE06": 2, "r²SCAN": 17}, "largest_force_ev_per_angstrom": 0.034, "relaxed_positions_of_atoms_that_moved_over_0.15_angstrom": {"Hf7": [3.61, 2.46, 3.53], "Hf9": [6.5, 3.17, 6.39], "Hf10": [3.5, 0.76, 0.65], "O42": [5.9, 10.81, 7.71], "O53": [1.52, 9.54, 4.61], "O63": [3.06, 2.08, 10.52], "O69": [10.95, 9.5, 3.63], "O71": [4.67, 2.49, 5.38], "O78": [3.18, -0.5, 5.64], "O79": [6.56, 10.45, 5.13], "O81": [6.98, 3.31, 4.47], "O85": [4.24, 0.66, 2.82], "O86": [2.33, 1.95, 1.97], "Mo108": [4.6, -0.35, 4.44]}}]}